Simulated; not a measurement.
{"formula": "Na2CeN2", "space_group": "P-3m1", "property": "spin–orbit splittings at the band edges", "method": {"name": "r²SCAN with spin–orbit coupling", "program": "dft", "known_error": "In our tests on 11 semiconductors with no atom heavier than tellurium, r²SCAN's split-off energies were typically 5% under the measured ones (in Carrier and Wei, arXiv:cond-mat/0403409), while its gaps are usually too narrow, and its spin splittings have had only one test against measurement (Sakano et al., arXiv:1205.3005)."}, "notes": ["The bands, and so the gap, were made self-consistent with spin–orbit coupling, with no atom moved.", "The crystal has an inversion, which with time reversal keeps every level twofold, so no band's spins are split.", "The remaining notes are on the crystal's structure and ground state.", "The gap in r²SCAN+rVV10 is typically 20 to 30% too narrow, by our tests."], "caution": "The crystal's structure or ground state is in some doubt; see the notes after the results.", "values": {"r²SCAN_gap_without_the_coupling_eV": 1.52, "r²SCAN_gap_with_the_coupling_eV": 1.48, "valence_top_at": "K", "conduction_bottom_at": "A", "valence_spin_splitting_meV": 0, "valence_spin_splitting_coefficient_α_eV_Å": 0, "conduction_spin_splitting_meV": 0, "conduction_spin_splitting_coefficient_α_eV_Å": 0}, "structure": {"cell": {"a": 3.704, "c": 6.266}, "sites": [["Na", "2d", "1/3", "2/3", 0.3717], ["Ce", "1a", 0, 0, 0], ["N", "2d", "1/3", "2/3", 0.8107]], "relaxed_in": "r²SCAN+rVV10", "starting_structure": "a calculated one from the Alexandria database"}, "ground_state": {"method": "r²SCAN+rVV10", "program": "dft", "energy_above_hull_meV_per_atom": 62, "magnetic_order": "none"}, "notes_on_the_results": {"notes": ["Without the coupling, neither edge is a threefold level that lies clear of the other bands, so no split-off energy is given.", "The remaining notes are on the crystal's structure and ground state.", "The crystal's strongest bonds, judged by their lengths, formed layers before its relaxation, and now form a three-dimensional network."]}, "run_times": {"this_property": ["r²SCAN single point, 2 runs (5 atoms): 5 s (144 k-points) and 7 s (600 k-points) on 4 vCPUs (Intel Xeon).", "r²SCAN single point with band energies, 3 runs (5 atoms, 144 k-points): from 6 s (bands at 42 k-points) to 8 s (bands at 83 k-points) on 4 vCPUs (Intel Xeon), summing to 22 s.", "r²SCAN+SOC single point with band energies (5 atoms, 144 k-points, with a search for the band edges over many further k-points): 8 s on 16 vCPUs (Intel Xeon).", "Together these used 4.4 vCPU-minutes."]}}